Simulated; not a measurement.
{"formula": "MgTe", "space_group": "Pmmn", "property": "relaxed structure and formation energy", "method": {"name": "r²SCAN+rVV10", "program": "dft"}, "notes": ["A learned potential took the relaxation's first steps, and DFT finished it. No distortion of lower symmetry was looked for, except any that an order of spins or orbitals brings, so the crystal may be unstable against one.", "The values with spin–orbit coupling rest on a further run, with no atom moved. All the others leave it out.", "The hull is built from a list of measured and predicted phases of these elements, in the same method. Most of those were relaxed by a learned potential and then loosely by DFT, which in a few left the potential's cell as it was.", "A label such as Mg1 counts that element's sites, in the structure's order.", "The formation energy is relative to hcp Mg and trigonal Te.", "The gap in r²SCAN+rVV10 is typically 20 to 30% too narrow, by our tests.", "With spin–orbit coupling a gap in r²SCAN+rVV10 is usually too narrow, so it needn't be nearer the real one than the gap without."], "values": {"formation_energy_eV_per_atom": -0.954, "energy_above_hull_meV_per_atom": 75, "cohesive_energy_eV_per_atom": 3.11, "band_gap_eV": 3.01, "gap_is_direct": true, "least_direct_gap_eV": 3.01, "density_g_per_cm3": 3.6, "volume_Å3_per_atom": 35.07, "magnetic_order": "none", "formation_energy_with_spin_orbit_eV_per_atom": -0.945, "band_gap_with_spin_orbit_eV": 2.81, "least_direct_gap_with_spin_orbit_eV": 2.81, "dimensions_of_bonding": 3, "is_polar": false, "nearest_neighbours_Å": {"Mg–Te": 2.76}, "neighbours": {"Mg1": "4 Te (2 at 2.76 and 2 at 2.78 Å) [MgTe₄ tetrahedron]", "Mg2": "4 Te (1 at 2.77, 2 at 2.80 and 1 at 2.82 Å) [MgTe₄ tetrahedron, angles 99 to 120°]", "Te1": "4 Mg (2 at 2.76 and 2 at 2.77 Å)", "Te2": "4 Mg (1 at 2.78, 2 at 2.80 and 1 at 2.82 Å)"}, "shortest_distances_of_other_pairs_Å": {"Mg–Mg": 3.64}, "lowest_mixture_of_other_formulas": [{"formula": "MgTe2", "space_group": "Pa-3", "share_of_atoms": 0.75, "formation_energy_eV_per_atom": -0.716, "structure_is_from": "the Materials Project"}, {"formula": "Mg", "share_of_atoms": 0.25}], "energy_above_that_mixture_meV_per_atom": -417}, "measured": ["Measured on MgTe (phase not stated): band gap 3.49 eV.", "Measured on MgTe (F-43m): band gap 3.67 eV (2 K).", "Measured on MgTe (F-43m): band gap 3.5 eV (quoted in the Experimental column of Table 1).", "Measured on MgTe (F-43m): band gap 3.6 eV.", "Measured on MgTe (phase not stated): cohesive energy 571 kJ/mol (heats of formation).", "Measured on MgTe (phase not stated): cohesive energy 132 kcal/mol (four-coordinate structure).", "Measured on MgTe (phase not stated): cohesive energy 571 kJ/mol, or 2.96 eV per atom (heats of formation).", "Measured on MgTe (wurtzite, P63mc): density 3.85 g/cm³.", "Measured on MgTe (wurtzite (B4), P63mc): formation enthalpy -208 kJ/mol, or -1.08 eV/atom (298 K).", "Measured on MgTe (wurtzite, P63mc): formation enthalpy -209.2 kJ/mol, or -1.084 eV/atom (298 K).", "Measured on MgTe (wurtzite (B4), P63mc): formation enthalpy -208 kJ/mol (298 K).", "Measured on MgTe (P63mc): volume 33.00 Å³/atom (diffraction).", "Measured on MgTe (P63mc): volume 32.42 Å³/atom (diffraction)."], "structure": {"origin_choice": 2, "cell": {"a": 4.537, "b": 14.079, "c": 6.589}, "sites": [["Mg", "2a", 0.25, 0.25, 0.0565], ["Mg", "4e", 0.25, 0.5986, 0.4511], ["Te", "2b", 0.25, 0.75, 0.1831], ["Te", "4e", 0.25, 0.0892, 0.3012]], "relaxed_in": "r²SCAN+rVV10", "before_relaxation": {"source": "a calculated one from the Alexandria database", "space_group": "Pmmn", "origin_choice": 2, "cell": {"a": 4.582, "b": 14.122, "c": 6.892}, "sites": [["Mg", "2a", 0.25, 0.25, 0.0721], ["Mg", "4e", 0.25, 0.5999, 0.4297], ["Te", "2b", 0.25, 0.75, 0.1618], ["Te", "4e", 0.25, 0.0956, 0.3303]]}}, "notes_on_the_results": {"notes": ["Through its 4 Te, Mg1 shares corners with 12 Mg (Mg–Te–Mg 107 to 165°). Through its 4 Te, Mg2 shares edges with 2 Mg, and corners with 8 Mg (Mg–Te–Mg 101 to 165°).", "The crystal lies 75 meV per atom above another structure of this formula, a measured one (COD 1538744) in space group P6_3mc. That structure has a formation energy of −1.029 eV per atom and 33.2 Å³ per atom, and is listed with 4 atoms in its primitive cell. On its own mesh of k-points, that structure's gap is 3.2 eV in r²SCAN+rVV10.", "No moments survive from a start with parallel spins.", "The band gap is direct, at Γ."], "on_the_method": {"known_error": "On compounds with a large volume per atom in our tests, it missed measured formation enthalpies by 0.06 eV per atom and volumes by 1.7% on average. Its competing phases and elements may have used any of our builds. Put on one zero, their energies agreed within 0.13 meV per atom in nine of ten, but about one magnetic run in fifty ended in another state."}}, "run_times": {"relaxation_and_ground_state": ["The learned potential PET-MAD, first guess at the structure, which DFT may not use (12 atoms): 13 s on 4 vCPUs (Intel Xeon).", "r²SCAN+rVV10 single point, 2 runs (12 atoms): 9 s (18 k-points) and 15 s (24 k-points, spin-polarised) on 4 vCPUs (AMD EPYC).", "r²SCAN+rVV10 relaxation (12 atoms, 24 k-points, 7 steps): 22 s on 4 vCPUs (AMD EPYC).", "r²SCAN+rVV10 relaxation (12 atoms, 100 k-points, 2 steps): 8 s on 16 vCPUs (AMD EPYC).", "r²SCAN+rVV10 single point with band energies (12 atoms, 24 k-points, bands at 57 k-points): 11 s on 16 vCPUs (AMD EPYC).", "r²SCAN+rVV10 single point with band energies (12 atoms, 24 k-points, bands at 4 k-points): 11 s on 4 vCPUs (AMD EPYC).", "r²SCAN+rVV10+SOC single point with band energies, 2 runs (12 atoms, 18 k-points): 12 s (bands at 12 k-points) and 14 s (with a search for the band edges over many further k-points) on 16 vCPUs (AMD EPYC).", "Together these used 17 vCPU-minutes."]}}